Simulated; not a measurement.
{"step": "NiCp2* + H* → Ni(Cp)* + CpH*", "abbreviations": {"CpH": "cyclopentadiene, C5H6", "Cp": "cyclopentadienyl, C5H5"}, "face": "δ-Ni₂Si(100)", "about": "Part of a network of reactions for the thermal atomic layer deposition of Ni2Si on itself. The slab was cut from the crystal at rev-vdW-DF2's lattice (a = 5.016, b = 3.715, c = 7.040 Å), and is 6.9 Å thick, with its lowest 44% of atoms held and Ni outermost. In rev-vdW-DF2 it had the lowest surface energy, by only 1 to 3%, of 57 endings of 9 low-index faces that aren't polar, each in its smallest cell, at chemical potentials midway between those of the film's equilibria with its two neighbouring solids. In rev-vdW-DF2's tests of this slab with Cl, CO and an adatom, a finer k-mesh than the energies' moved an energy of adsorption by up to 0.007 eV (0.5%), a wider cell (where the site was the same) by 0.009 eV (0.7%), and more held layers by 0.07 eV (5.0%), where the percentages are of those energies' mean size. The film is taken to be this form of the crystal, though it may grow in another, or be amorphous.", "method": "Plane-wave PAW DFT in our DFT code. rev-vdW-DF2 made the structures and vibrations, from starts that learned potentials proposed, and r²SCAN+rVV10, optB88-vdW and RPBE are single points on those structures. optB88-vdW is close kin to rev-vdW-DF2, so their agreement shows little, and RPBE has no dispersion, so it binds large fragments too weakly. A star marks what is adsorbed. Each fragment is alone in its cell on a clean face, where a film that grows is crowded and rough. Energies are electronic, with no zero-point energy unless they say so. The slab is Ni72Si36, with its lowest 48 atoms held, in a cell of 1.57 nm² by 27.5 Å, with a dipole correction. Its k-mesh is 2×2 shifted for structures and 2×2 shifted for energies, which are extrapolated from a Gaussian smearing of 0.2 eV. Each energy had a search for lower electronic states. rev-vdW-DF2's also tested for a magnet, and the other methods have spin only where it found one. Wavenumbers are with the slab held still, so by the reduced mass the stretch of a bond to one of its atoms is too low, by up to about half where that atom is much the lighter. Reactants and products are each at their lowest found, and apart, from runs that aren't among those timed here. For a metal complex that any cycle doses, a whole silane, H2, O2, O3 and N2O, that is only among the forms in which it lands from the gas. Atoms count as bonded within 1.22 times the sum of their covalent radii plus 0.1 Å, and hollows of different stacking aren't told apart.", "search": "The learned potential PET-MAD began 64 scans, and refined the lowest. Another learned potential climbed from 32 copies of the lowest tops. DFT tried 4 of the lowest paths, and a lower one may exist. Moves between sites and conformers are taken to be faster than the step. One calculator jumped between all these structures, which is the likely cause of any warning on its trajectory's energy.", "known_errors": ["Against 15 barriers of small molecules on Ru, Rh, Ir and NiAl, derived from measurements (three are those of functionals that match molecular beams, one of them RPBE), the mean absolute error was 0.41 eV (46% of the mean size) in rev-vdW-DF2, 0.50 (55%) in r²SCAN+rVV10, 0.35 (39%) in optB88-vdW and 0.16 (18%) in RPBE. On average rev-vdW-DF2 put the 7 from the gas 0.56 eV (77%) too low, the 5 splittings on the surface 0.29 eV (31%) too low and the 3 recombinations 0.28 eV (22%) too high. In rev-vdW-DF2, 29 differences between them of over 0.2 eV (0.87 on average) were 58% off, and 86% had the right sign. So rev-vdW-DF2 missed our pass mark (0.2 eV and 25%, with differences under 50% off and 85% right in sign). RPBE met it. Trends between faces are barely tested. No measured case had a halogen, a precursor or a large ligand, or was on Mo or a silicide.", "In all 26 whole reactions that were checked against tabulated enthalpies (of metal halides, carbonyls and RuO₄), all four methods put the way from the gaseous precursor to the film too far uphill, by a mean 1.6 to 1.9 eV a molecule (47% to 57% of the mean size). Their spread doesn't show this error, and how it's shared among the steps is unknown.", "A random 162 steps were searched again on PET-MAD alone, about three times as hard and from another seed. In rev-vdW-DF2 its top was over 0.1 eV lower (about 14% of a typical barrier) in 24, and that much higher in 11. Only 10 of the lower ones were converged saddles that lead to the products, and those were at most 0.5 eV lower.", "As a test of the program alone, VASP made r²SCAN+rVV10 single points on the same structures for 1099 steps of smaller fragments without spin. Its barriers differed from our DFT code's by a mean 0.004 eV (0.6% of their mean size), and by at most 0.03."], "outcome": "On the lowest proposed path DFT couldn't converge this step's saddle, so the barrier is only an estimate, which may be too high or too low. The top is no stationary point: DFT relaxed it with its reacting coordinates held where PET-MAD's path was highest, and with springs on any other bond within the adsorbate that was about to part. Its distances from the slab were held too, as a first relaxation slid away from that point or was otherwise unsound. ", "reaction_energy_eV": {"rev-vdW-DF2": -2.84, "r²SCAN+rVV10": -2.92, "optB88-vdW": -2.81, "RPBE": -2.06, "range": "0.86 eV, 32% of their mean size (0.11 eV without RPBE)", "signs": "agree"}, "in_rev-vdW-DF2": {"apart": {"NiCp2*": "C to 1 Ni (×3)", "H*": "H to 2 Ni", "Ni(Cp)*": "Ni to 4 Ni and 2 Si; C to 1 Ni (×3)", "CpH*": "C to 1 Ni (×4)"}, "at_the_top": {"bonds_to_the_slab_Å": {"C12–Ni(s)": [2.07], "C14–Ni(s)": [2.26], "C16–Ni(s)": [2.06], "H22–Ni(s)": [1.62, 1.64]}, "own_bonds_Å": {"Ni1–C2": 2.13, "Ni1–C4": 2.15, "C2–C4": 1.43, "Ni1–C6": 2.11, "C4–C6": 1.43, "Ni1–C8": 2.08, "C6–C8": 1.43, "Ni1–C10": 2.09, "C2–C10": 1.44, "C8–C10": 1.43, "Ni1–C12": 2.19, "Ni1–C14": 2.06, "C12–C14": 1.46, "C14–C16": 1.47, "C16–C18": 1.45, "C12–C20": 1.46, "C18–C20": 1.37}, "bader_charge_e": -0.26, "bader_charges_e": {"Ni1": 0.6, "C2": -0.11, "C4": -0.1, "C6": -0.11, "C8": -0.11, "C10": -0.11, "C12": -0.26, "C14": -0.23, "C16": -0.13, "C18": -0.02, "C20": -0.04}, "work_function_eV": {"clean": 4.96, "with_it": 4.35}, "d_band_centre_of_the_bonded_atoms_when_clean_eV": -1.44, "moment_of_the_cell_μB": 1.45, "largest_move_of_a_slab_atom_Å": 0.39, "wavenumbers_cm-1": "89i 30 35 43 49 59 67 104 116 166 256 258 273 328 355 381 474 541 556 577 601 667 681 744 771 772 783 787 794 801 806 861 871 880 919 941 988 992 1000 1018 1028 1030 1082 1104 1134 1201 1242 1260 1280 1304 1305 1322 1357 1399 1405 1453 2973 2984 2995 3116 3116 3125 3133 3136 3143 3153"}}, "notes": ["NiCp2* is taken as it lands from the gas, with no full bond from its Ni to the slab. A form with one may be much lower, and may be the one in which it lands on another face.", "Whatever has over nine atoms other than H is in a wider cell than the rest. Each energy is taken against its own cell's clean slab."], "run_times": ["a search for a fragment's poses with the learned potential PET-MAD (129 atoms): 1,691 s on 16 vCPUs (AMD EPYC).", "a search for a step's saddles with the learned potential PET-MAD (130 atoms): 6,092 s on 16 vCPUs (AMD EPYC).", "rev-vdW-DF2 search for a saddle and its ends in our DFT code, with the learned potential PET-MAD choosing the steps (130 atoms): 15,415 s on 16 vCPUs (AMD EPYC).", "rev-vdW-DF2 relaxation of a slab in our DFT code (108 atoms): 70 s on 16 vCPUs (AMD EPYC).", "rev-vdW-DF2 single point on a slab in our DFT code, with a search for lower electronic states, 3 runs (108 to 130 atoms): 66 to 976 s each on 16 vCPUs (AMD EPYC, Intel Xeon).", "r²SCAN+rVV10 single point on a slab in our DFT code, with a search for lower electronic states, 2 runs (108 to 130 atoms): 386 to 2,603 s each on 16 vCPUs (AMD EPYC, Intel Xeon).", "optB88-vdW single point on a slab in our DFT code, with a search for lower electronic states, 2 runs (108 to 130 atoms): 70 to 710 s each on 16 vCPUs (AMD EPYC, Intel Xeon).", "RPBE single point on a slab in our DFT code, with a search for lower electronic states, 2 runs (108 to 130 atoms): 69 to 540 s each on 16 vCPUs (AMD EPYC, Intel Xeon).", "searches for saddles and their ends with a learned potential, and not DFT (130 atoms): 44 s on one shared H100.", "rev-vdW-DF2 relaxation of a held top in our DFT code, with the learned potential PET-MAD choosing the steps (130 atoms): 389 s on 16 vCPUs (AMD EPYC).", "rev-vdW-DF2 force constants of an adsorbate by finite differences in our DFT code, 4 runs (130 atoms): 1,798 to 5,769 s each on 16 vCPUs (AMD EPYC, Intel Xeon)."]}